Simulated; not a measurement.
{"property": "core-level binding energies and their shifts (XPS)", "surface": "bare Co(0001)", "species": "SiMe3(NHSiMe3) (hexamethyldisilazane), after a reaction on the surface. It is split into C5H16NSi2 (bonded to the surface's Co) and CH3 (bonded to the surface's Co). Within the adsorbate 1 Si–C bond opened.", "structure_from": "r²SCAN+rVV10 in our DFT code relaxed it, after a search with a learned potential. That search was for the whole adsorbate and met this product on the way, so other products may lie lower, and the barrier to it wasn't calculated. In that functional it lies at -1.79 eV from the clean slab and the free adsorbate.", "series": ["Core levels of the products of the adsorption of trimethylsilyl compounds, Me3SiX, on bare Co(0001), changing the group X", "Core levels of the products of the adsorption of SiMe3(NHSiMe3) on the close-packed faces of bare metals, changing the metal", "Core levels of the products of the adsorption of SiMe3(NHSiMe3) on the metals, nitrides and oxides that meet in selective deposition, changing the surface"], "slab": "The slab was cut from the bulk crystal, with 4 atomic layers. The lowest 2 are held at the bulk's places. Its pattern was then repeated in a wider cell. Here its cell has 112 Co, 2 Si, 6 C, 19 H and N in all, on 1.47 nm², which makes 0.68 of the added species per nm².", "definition": "A binding energy is the energy that takes one electron out of that atom's core shell, with the other electrons relaxed and the nuclei held, as in the main line of an X-ray photoelectron spectrum (XPS). It counts from the Fermi level. For a shift from a gas, the clean face's work function is added. A shift is this line less the other, so that a positive one is a higher binding energy. Its initial-state part is the change in the depth of the shell's Kohn–Sham level without a hole, and its final-state part is the rest, which is negative where the hole is better screened. Satellites, multiplets and vibrations are left out.", "method": "Plane-wave PAW DFT in VASP 6.6.1, in r²SCAN, RPBE and PBEsol, all on that one structure, with a cutoff of 450 eV, real-space projectors, Gaussian smearing of 0.15 eV, a shifted 3×3 mesh, and the Coulomb kernel cut off across the vacuum. The PAW files are Co, Si_GW, C, H and N_GW. Each energy is the difference of two self-consistent total energies, with and without the hole (ΔSCF). The hole is spherical and has no spin, and the rest of the core is frozen. The runs are spin-polarised, with a free moment. The electron goes to the Fermi level. Our own classical correction, for a charge and its mirror image with the calculated dipole, takes out the repulsion of the hole's periodic images. Charges are Bader's, from critic2, and count the hole's own. They're only a rough guide to a shift, since a hole makes its atom's basin swell, and the border between two atoms of one element moves easily. So a species' gain of Bader electrons overstates what the hole draws from the slab, most of all where its atom is bonded to the surface. A bond here is a distance within about 0.4 Å of the sum of two covalent radii. For H that is 0.3 Å, so a line's fragment may be named without an H that bridges to the surface.", "scale": "The calculation gives only differences, so each functional is made to match one measured line of each element, which no shift depends on: Si 2p3/2 at 107.1 eV in SiH4 gas (our estimate from the 107.3 eV that Ozaki et al., 2016 give for Si 2p, which we take for the doublet's centre); N 1s at 405.52 eV in NH3 gas (as given by Jana and Herbert, 2023); C 1s at 290.84 eV in CH4 gas (as given by Wang and Chong, 2025); Co 2p3/2 at 778.06 eV from the Fermi level in CoTe₂ (as given by Shelke et al., 2025).", "known_errors": "Our lab check was on faces of metals, clean and with atoms or small molecules. r²SCAN missed 19 measured shifts of the substrate's own top atoms by 0.07 eV on average, or 20% of their mean size (RPBE by 0.06 eV and PBEsol by 0.06 eV), and by 0.1 at most, and had the right sign in 15 of the 15 of 0.2 eV or more. It missed 34 binding energies by 0.20 eV on average, or 0.05% (RPBE by 0.26 eV and PBEsol by 0.27 eV), and by 0.7 at most. In a change of those from one species or surface to another it missed by 0.29 eV, or 23% of the changes' mean size. That met our own marks. It had no case like this one, with such a species on this sort of substrate, so these values' errors may be larger. The scale of Co is set in a metallic crystal, and carries over to other materials less well. On such scales r²SCAN's binding energies of gases were off from measurements by -0.1 to +0.1 eV for Sn, -1.2 to -0.3 eV for Ti, -1.1 to -0.3 eV for Cr, +0.3 to +0.4 eV for Fe and +0.2 to +0.9 eV for Co (at most 0.3%), and no other element was tested. A distance between such a line and another element's has that error too, and shifts between like compounds should be surer. On the molecules by which we chose the PAW files, r²SCAN's shifts differed on average from those of all-electron PySCF, whose whole core relaxes, by 0.18 eV for Si (7%; 6 molecules; 0.11 eV in the final-state part alone), 0.04 eV for N (1%; 8 molecules; 0.02 eV in the final-state part alone), 0.05 eV for C (1%; 10 molecules; 0.03 eV in the final-state part alone) and 0.04 eV for Co (5%; 2 molecules; 0.17 eV in the final-state part alone). In tests on Al, Cu or Ru, a line moved by 0.02 eV on average and 0.07 at most with the holes twice as far apart, at the same coverage (6 holes, in PBEsol); by 0.01 eV on average and 0.02 at most with a finer k-mesh (6 holes, in PBEsol); by 0.04 eV on average and 0.14 at most with a cutoff of 600 eV and exact projectors (6 holes, in r²SCAN). At the top of a tall species the holes' distance moved one by 0.11 eV. No thicker slab of a metal was tested. No shift of a surface species from a free molecule was checked against measurements, and such a one also has the error of the face's vacuum level. The lines are for this coverage, and include the field of the species in the other cells. In three PBEsol tests outside metals, a quarter of the coverage moved a line by 0.14 to 0.37 eV, or 14 to 27% of the species' change to the vacuum level. A line also depends on its structure: bonds 0.02 Å shorter moved one molecule's Hf 4f by 0.22 eV.", "substrate": {"about": "Its own lines are of a hole in a supercell of 36 atoms of the bulk crystal, at the slab's calculated lattice. The scales' crystals have lattices of their own, so even a pure metal's line can differ a little from the one that sets its scale.", "binding_energy_eV": {"Co 2p3/2": {"r²SCAN": 778.42, "RPBE": 778.29, "PBEsol": 778.35}}, "clean_face's_work_function_eV": {"r²SCAN": 5.01, "RPBE": 4.78, "PBEsol": 5.1}, "work_function_with_the_species_in_r²SCAN_eV": 4.31}, "lines": [{"line": "Si 2p3/2", "atom": "Si1", "which_is": "Si in C5H16NSi2, bonded to N and 2 C, and to Co of the surface", "atoms_like_it_with_itself": 1, "bond_lengths_ang": {"N": [1.81], "C": [1.88, 1.89], "surface Co": [2.31]}, "height_over_the_clean_face's_outermost_heavy_atom_ang": 2.2, "binding_energy_eV": {"r²SCAN": 99.8, "RPBE": 99.91, "PBEsol": 99.93}, "shifts": [{"from": "free SiMe3(NHSiMe3)'s Si bonded to N and 3 C", "eV": {"r²SCAN": -1.08, "RPBE": -1.11, "PBEsol": -0.85}, "initial-state_part_in_r²SCAN_eV": 1.68, "final-state_part_in_r²SCAN_eV": -2.76}], "in_r²SCAN": {"bader_charge_without_and_with_the_hole_e": [2.18, 1.41], "species'_gain_of_bader_electrons_with_the_hole": 0.98, "correction_for_the_hole's_images_already_included_eV": -0.03}}, {"line": "N 1s", "atom": "N2", "which_is": "N in C5H16NSi2, bonded to H and 2 Si, and to Co of the surface", "atoms_like_it_with_itself": 1, "bond_lengths_ang": {"H": [1.02], "Si": [1.78, 1.81], "surface Co": [2.13]}, "height_over_the_clean_face's_outermost_heavy_atom_ang": 2.4, "binding_energy_eV": {"r²SCAN": 397.76, "RPBE": 397.85, "PBEsol": 397.92}, "shifts": [{"from": "free SiMe3(NHSiMe3)'s N bonded to H and 2 Si", "eV": {"r²SCAN": -0.34, "RPBE": -0.39, "PBEsol": -0.17}, "initial-state_part_in_r²SCAN_eV": 2.26, "final-state_part_in_r²SCAN_eV": -2.6}], "in_r²SCAN": {"bader_charge_without_and_with_the_hole_e": [-1.86, -1.57], "species'_gain_of_bader_electrons_with_the_hole": 0.6, "correction_for_the_hole's_images_already_included_eV": -0.04}}, {"line": "C 1s", "atom": "C3", "which_is": "C in CH3, bonded to 3 H, and to 3 Co of the surface", "atoms_like_it_with_itself": 1, "bond_lengths_ang": {"H": [1.11, 1.11, 1.11], "surface Co": [2.16, 2.16, 2.18]}, "height_over_the_clean_face's_outermost_heavy_atom_ang": 1.7, "binding_energy_eV": {"r²SCAN": 283.76, "RPBE": 283.93, "PBEsol": 283.97}, "shifts": [{"from": "free SiMe3(NHSiMe3)'s C bonded to 3 H and Si", "eV": {"r²SCAN": -0.82, "RPBE": -0.85, "PBEsol": -0.56}, "initial-state_part_in_r²SCAN_eV": 2.35, "final-state_part_in_r²SCAN_eV": -3.17}], "in_r²SCAN": {"bader_charge_without_and_with_the_hole_e": [-0.52, -1.23], "species'_gain_of_bader_electrons_with_the_hole": 0.63, "correction_for_the_hole's_images_already_included_eV": -0.01}}, {"line": "Si 2p3/2", "atom": "Si4", "which_is": "Si in C5H16NSi2, bonded to N and 3 C", "atoms_like_it_with_itself": 1, "bond_lengths_ang": {"N": [1.78], "C": [1.86, 1.86, 1.87]}, "height_over_the_clean_face's_outermost_heavy_atom_ang": 3.6, "binding_energy_eV": {"r²SCAN": 100.6, "RPBE": 100.68, "PBEsol": 100.59}, "shifts": [{"from": "free SiMe3(NHSiMe3)'s Si bonded to N and 3 C", "eV": {"r²SCAN": -0.28, "RPBE": -0.35, "PBEsol": -0.19}, "initial-state_part_in_r²SCAN_eV": 1.45, "final-state_part_in_r²SCAN_eV": -1.73}], "in_r²SCAN": {"bader_charge_without_and_with_the_hole_e": [2.86, 2.13], "species'_gain_of_bader_electrons_with_the_hole": 0.49, "correction_for_the_hole's_images_already_included_eV": -0.12}}, {"line": "C 1s", "atom": "C5", "which_is": "C in C5H16NSi2, bonded to 3 H and Si", "atoms_like_it_with_itself": 5, "bond_lengths_ang": {"H": [1.09, 1.09, 1.1], "Si": [1.89]}, "height_over_the_clean_face's_outermost_heavy_atom_ang": 3.3, "binding_energy_eV": {"r²SCAN": 283.65, "RPBE": 283.77, "PBEsol": 283.72}, "shifts": [{"from": "free SiMe3(NHSiMe3)'s C bonded to 3 H and Si", "eV": {"r²SCAN": -0.93, "RPBE": -1.01, "PBEsol": -0.81}, "initial-state_part_in_r²SCAN_eV": 1.21, "final-state_part_in_r²SCAN_eV": -2.14}], "in_r²SCAN": {"bader_charge_without_and_with_the_hole_e": [-0.72, -1.39], "species'_gain_of_bader_electrons_with_the_hole": 0.58, "range_of_the_like_atoms'_initial-state_shifts_from_this_one_eV": [-0.07, 0.1], "correction_for_the_hole's_images_already_included_eV": -0.07}}, {"line": "Co 2p3/2", "atom": "Co6", "which_is": "surface Co bonded to 9 Co, and to C of the species", "atoms_like_it_with_itself": 3, "bond_lengths_ang": {"Co": "2.43 to 2.49", "species C": [2.16]}, "height_over_the_clean_face's_outermost_heavy_atom_ang": 0.1, "doubt": "The atom has a moment, so its measured line is split by the hole's spin, and this is only about the mean of those parts.", "binding_energy_eV": {"r²SCAN": 778.32, "RPBE": 778.17, "PBEsol": 778.21}, "shifts": [{"from": "the substrate's own line", "eV": {"r²SCAN": -0.09, "RPBE": -0.13, "PBEsol": -0.14}, "initial-state_part_in_r²SCAN_eV": -0.12, "final-state_part_in_r²SCAN_eV": 0.03}], "in_r²SCAN": {"bader_charge_without_and_with_the_hole_e": [0.11, -0.01], "moment_without_and_with_the_hole_muB": [1.8, 0.48], "correction_for_the_hole's_images_already_included_eV": 0.0}}, {"line": "Co 2p3/2", "atom": "Co7", "which_is": "surface Co bonded to 9 Co, and to Si of the species", "atoms_like_it_with_itself": 1, "bond_lengths_ang": {"Co": "2.39 to 2.50", "species Si": [2.31]}, "height_over_the_clean_face's_outermost_heavy_atom_ang": 0.0, "doubt": "The atom has a moment, so its measured line is split by the hole's spin, and this is only about the mean of those parts.", "binding_energy_eV": {"r²SCAN": 778.38, "RPBE": 778.26, "PBEsol": 778.28}, "shifts": [{"from": "the substrate's own line", "eV": {"r²SCAN": -0.04, "RPBE": -0.03, "PBEsol": -0.07}, "initial-state_part_in_r²SCAN_eV": -0.15, "final-state_part_in_r²SCAN_eV": 0.11}], "in_r²SCAN": {"bader_charge_without_and_with_the_hole_e": [-0.3, -0.33], "moment_without_and_with_the_hole_muB": [1.53, 0.34], "correction_for_the_hole's_images_already_included_eV": -0.01}}, {"line": "Co 2p3/2", "atom": "Co8", "which_is": "surface Co bonded to 9 Co, and to N of the species", "atoms_like_it_with_itself": 1, "bond_lengths_ang": {"Co": "2.47 to 2.58", "species N": [2.13]}, "height_over_the_clean_face's_outermost_heavy_atom_ang": 0.2, "doubt": "The atom has a moment, so its measured line is split by the hole's spin, and this is only about the mean of those parts.", "binding_energy_eV": {"r²SCAN": 778.3, "RPBE": 778.16, "PBEsol": 778.22}, "shifts": [{"from": "the substrate's own line", "eV": {"r²SCAN": -0.12, "RPBE": -0.13, "PBEsol": -0.13}, "initial-state_part_in_r²SCAN_eV": -0.1, "final-state_part_in_r²SCAN_eV": -0.02}], "in_r²SCAN": {"bader_charge_without_and_with_the_hole_e": [0.16, 0.04], "moment_without_and_with_the_hole_muB": [1.8, 0.5], "correction_for_the_hole's_images_already_included_eV": 0.0}}], "agreement_of_the_functionals": {"shifts_whose_sign_they_agree_on": 6, "shifts_whose_sign_they_disagree_on": 0, "other_shifts_within_0.1_eV_of_zero_in_one_or_more": 2, "their_mean_span": "0.15 eV, or 33% of the shifts' mean size"}, "clean_face's_top_atoms'_binding_energies_in_r²SCAN_eV": ["Co bonded to 9 Co, 0.0 Å deep: 778.28", "Co bonded to 12 Co, 1.9 Å deep: 778.47"], "structure": {"about": "In Å, with z along the outward normal. The atoms with lines are numbered, and the rest of the species and the slab's nearest atoms follow.", "cell_ang": [[13.035, 0.0, 0.0], [-6.517, 11.288, 0.0], [0.0, 0.0, 23.0]], "atoms": ["Si1 0.00 0.00 0.00", "N2 -0.02 1.80 0.16", "C3 -0.26 -4.44 -0.52", "Si4 0.84 2.80 1.36", "C5 -1.46 -0.56 1.05", "Co6 1.14 -4.70 -2.15", "Co7 -0.28 -0.67 -2.20", "Co8 0.20 1.78 -1.96", "H -1.29 -0.31 2.10", "H -2.39 -0.07 0.73", "H -1.63 -1.64 0.97", "H -0.93 -5.22 -0.09", "H -0.60 -3.48 -0.08", "H 0.74 -4.64 -0.10", "C 1.55 -0.64 0.87", "H 1.56 -0.36 1.93", "H 2.48 -0.31 0.40", "H 1.54 -1.73 0.81", "C 0.30 4.56 1.11", "C 0.29 2.25 3.06", "C 2.69 2.66 1.20", "H 0.71 5.00 0.19", "H 0.65 5.19 1.94", "H -0.79 4.66 1.06", "H -0.79 2.32 3.16", "H 0.58 1.22 3.28", "H 0.74 2.89 3.83", "H 3.15 3.37 1.89", "H 3.04 2.94 0.20", "H 3.08 1.67 1.43", "H -1.00 2.09 0.21", "Co -1.20 -5.51 -2.15", "Co -0.73 -3.07 -2.15", "Co 0.66 0.43 -4.11", "Co -1.66 -0.40 -4.15", "Co 0.20 -2.02 -4.14", "Co -0.26 -4.43 -4.12", "Co 1.59 -6.03 -4.13", "Co 2.06 -3.63 -4.13", "Co -2.59 -1.47 -2.23", "Co 2.99 -6.31 -2.22", "Co -2.14 0.93 -2.24", "Co 1.60 -2.25 -2.23", "Co 3.46 -3.89 -2.22", "Co 0.66 4.19 -2.23", "Co 2.06 0.14 -2.21", "Co -1.68 3.38 -2.24", "Co 0.68 -7.15 -2.23", "Co 2.54 2.57 -2.22", "Co -1.17 2.01 -4.11", "Co 1.12 2.81 -4.10", "Co 1.13 6.60 -2.23", "Co 4.86 3.37 -2.23", "Co 2.99 4.98 -2.23", "Co 5.31 -5.50 -2.22"]}, "run_times": ["the ground state of a slab in VASP, in PBEsol and then RPBE and then r²SCAN (140 atoms): 16,528 s on 32 vCPUs (AMD EPYC).", "a core hole of a slab in VASP, in PBEsol and then RPBE and then r²SCAN, 8 runs (140 atoms): 10,273 to 16,648 s each on 32 vCPUs (AMD EPYC, Intel Xeon)."]}